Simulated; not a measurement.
{"formula": "K2CrO3", "space_group": "C2/c", "property": "magnetic ordering temperature, exchange couplings and magnons", "method": {"name": "r²SCAN+U (U = 1 eV on Cr) fit to collinear orders' energies, with a classical Monte Carlo", "program": "The DFT code and UppASD 6.0.2", "known_error": "On oxides and fluorides with a U it was mostly too low, and came within a quarter of the measured ordering temperature for 7 of 9 in our first test but only 1 of 11 in a second, where it gave 0.1 to 2 times the measured one, and it was far too high for a ferromagnetic iodide."}, "notes": ["These values belong to the calculated collinear order, which may well not be the real one, and another order would have others.", "The couplings are from the energies of collinear orders, with the relaxed crystal held. 16 runs were made, in cells of up to 24 atoms. The k-meshes have 30 to 50 points.", "The Curie–Weiss temperature is much rougher than an ordering temperature, and can have the wrong sign where couplings compete.", "A coupling's neighbours are the number of such pairs that an atom of its first site has, on average.", "With the same couplings, quantum spins S would have mean-field and Curie–Weiss temperatures (S + 1)/S times as large as these classical ones.", "With a U the couplings and magnons may still be too strong. Classical spins order too low, which can hide that in the temperature.", "The remaining notes are on the crystal's structure and ground state.", "In our tests on oxides, the gap in r²SCAN with a U missed measured ones by 0.5 eV on average, and was about as often too wide as too narrow.", "r²SCAN+U can choose the wrong magnetic order, or give one to a crystal that really has none."], "caution": "Some of these results are doubtful; see the notes after them.", "values": {"curie_temperature_K": 24, "mean_field_temperature_K": 124, "curie_weiss_temperature_K": 124, "model_keeps_the_order": true, "magnon_bandwidth_meV": 64, "spin_wave_stiffness_meV_Å2": 13, "exchange_stiffness_pJ_per_m": 0.11, "mean_spins_with_what_they_induce_μB": {"Cr": 2.0}, "chief_couplings": [{"pair": "Cr–Cr", "distance_Å": 2.9, "neighbours": 2, "J_meV": 15.7}, {"pair": "Cr–Cr", "distance_Å": 5.39, "neighbours": 2, "J_meV": -0.03}, {"pair": "Cr–Cr", "distance_Å": 6.04, "neighbours": 4, "J_meV": 0.01}, {"pair": "Cr–Cr", "distance_Å": 6.37, "neighbours": 2, "J_meV": 0.02}, {"pair": "Cr–Cr", "distance_Å": 6.48, "neighbours": 2, "J_meV": 0.31}, {"pair": "Cr–Cr", "distance_Å": 6.96, "neighbours": 2, "J_meV": 0.03}]}, "structure": {"cell": {"a": 9.869, "b": 6.963, "c": 5.39, "beta": 96.69}, "sites": [["K", "8f", 0.1611, 0.1422, 0.2181], ["Cr", "4e", 0, 0.5766, 0.25], ["O", "4e", 0, 0.8265, 0.25], ["O", "8f", 0.1212, 0.4607, 0.4775]], "relaxed_in": "r²SCAN+U (U = 1 eV on Cr)", "starting_structure": "a calculated one from the Alexandria database"}, "ground_state": {"method": "r²SCAN+U", "program": "dft", "energy_above_hull_meV_per_atom": 14, "magnetic_order": "ferromagnetic", "kind_of_order_is_decided_in_this_method": false}, "notes_on_the_results": {"notes": ["They are fitted to E = −Σ J e·e over pairs of unit vectors, so a positive J favours parallel spins. There are 7 couplings, out to 7.0 Å, which take in those of longer bonds. Of the couplings, 1 is too small to tell from none, and taken as none. The fit misses the energies by 0.02 meV per spin, where those energies span 32 meV per spin.", "All of one atom's couplings add up to: Cr +32.2 meV.", "In the model this order is stable against every small turn, so no spiral, canting or other order lies lower.", "In one direction its order has next to no stiffness, since its layers or chains are hardly coupled or since couplings cancel, and a lone layer or chain of such spins never quite orders. So the Monte Carlo's figure is only an estimate: the temperature at which the order spreads across the finite sample that was simulated, or across one of its layers. Whether and where the real crystal orders would depend on its anisotropy and on quantum fluctuations, which are left out.", "The magnons are from linear spin-wave theory without anisotropy. Their stiffness is the geometric mean of three principal values that run from 1.1 to 120 meV Å².", "The remaining notes are on the crystal's structure and ground state.", "The magnetic order is undecided, since the lowest states are too close to rank with confidence."]}, "run_times": {"this_property": ["r²SCAN+U single point, 2 runs (12 atoms, 50 k-points, spin-polarised): 16 to 28 s each on 4 vCPUs (Intel Xeon).", "r²SCAN+U single point, 14 runs (24 atoms, spin-polarised): from 11 s to 26 s (both of those: 30 k-points) on 16 vCPUs (Intel Xeon), summing to 4.3 min.", "UppASD, classical Heisenberg Monte Carlo temperature scan with the model's ground state and spin waves (2 spins and 14 couplings per cell, supercells of some thousands of spins): 21 s on 16 vCPUs (AMD EPYC).", "Together these used 78 vCPU-minutes."]}}